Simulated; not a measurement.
{"formula": "SeO2", "space_group": "P2_12_12_1", "property": "Raman spectrum", "method": {"name": "harmonic modes at Γ, from force constants by displacements in r²SCAN+rVV10, and Born charges and Raman tensors by perturbation theory in r²SCAN, with Placzek's formula for a powder's areas at 532 nm and 300 K, off resonance", "program": "The DFT code, with our own scripts for the modes, their symmetries and their areas", "known_error": "In our tests on 40 insulators, half of 110 measured Raman lines were met within 1.4%, and nine in ten within 7%; the line of largest area was the one that is measured strongest in 8 of 10 crystals (whose spectra we took from memory), and no efficiency was set against a measured one."}, "notes": ["Strongest means of largest area. Widths aren't calculated, and a narrow line may stand taller.", "Only a few kinds of bond are examined in naming a mode's motion, so it may also stretch others.", "Stability away from Γ wasn't calculated.", "The remaining notes are on the crystal's structure and ground state.", "The gap in r²SCAN+rVV10 is typically 20 to 30% too narrow, by our tests."], "caution": "Some of these results are doubtful; see the notes after them.", "structure": {"cell": {"a": 4.285, "b": 4.993, "c": 8.026}, "sites": [["Se", "4a", 0.1718, 0.0676, 0.4024], ["O", "4a", 0.1959, 0.1971, 0.2174], ["O", "4a", 0.2203, 0.6386, 0.0334]], "relaxed_in": "r²SCAN+rVV10", "starting_structure": "a calculated one from the Alexandria database"}, "values": {"lines_allowed_by_symmetry": 33, "strongest_line_cm-1": 891, "strongest_line_percent_of_area": 33, "strongest_line_efficiency_1e-9_per_cm_per_sr": 1200, "total_efficiency_1e-9_per_cm_per_sr": 3600, "lines": [{"frequency_cm-1": 48, "symmetry": "A", "area_percent_of_strongest": null, "kinetic_energy_and_motion": "Se 79%, O 21%"}, {"frequency_cm-1": 79, "symmetry": "B1", "area_percent_of_strongest": 5, "kinetic_energy_and_motion": "Se 72%, O 28%"}, {"frequency_cm-1": 112, "symmetry": "B2", "area_percent_of_strongest": "<1", "kinetic_energy_and_motion": "O 56%, Se 44%"}, {"frequency_cm-1": 112, "symmetry": "A", "area_percent_of_strongest": 2, "kinetic_energy_and_motion": "O 51%, Se 49%"}, {"frequency_cm-1": 130, "symmetry": "A", "area_percent_of_strongest": 12, "kinetic_energy_and_motion": "O 84%, Se 16%"}, {"frequency_cm-1": 138, "symmetry": "B3", "area_percent_of_strongest": 3, "kinetic_energy_and_motion": "O 92%"}, {"frequency_cm-1": 143, "symmetry": "B1", "area_percent_of_strongest": 2, "kinetic_energy_and_motion": "O 74%, Se 26%"}, {"frequency_cm-1": 156, "symmetry": "B3", "area_percent_of_strongest": 1, "kinetic_energy_and_motion": "Se 68%, O 32%"}, {"frequency_cm-1": 169, "symmetry": "B2", "area_percent_of_strongest": 8, "kinetic_energy_and_motion": "O 64%, Se 36%"}, {"frequency_cm-1": 194, "symmetry": "B1", "area_percent_of_strongest": "<1", "kinetic_energy_and_motion": "O 64%, Se 36%"}, {"frequency_cm-1": 201, "symmetry": "A", "area_percent_of_strongest": 35, "kinetic_energy_and_motion": "Se 74%, O 26%"}, {"frequency_cm-1": 202, "symmetry": "B3", "area_percent_of_strongest": 17, "kinetic_energy_and_motion": "Se 73%, O 27%"}, {"frequency_cm-1": 204, "symmetry": "B2", "area_percent_of_strongest": 6, "kinetic_energy_and_motion": "O 52%, Se 48%"}, {"frequency_cm-1": 287, "symmetry": "B2", "area_percent_of_strongest": "<1", "kinetic_energy_and_motion": "O 59%, Se 41%"}, {"frequency_cm-1": 289, "symmetry": "A", "area_percent_of_strongest": 9, "kinetic_energy_and_motion": "O 80%, Se 20%"}, {"frequency_cm-1": 294, "symmetry": "B1", "area_percent_of_strongest": 5, "kinetic_energy_and_motion": "O 50%, Se 50%"}, {"frequency_cm-1": 304, "symmetry": "B3", "area_percent_of_strongest": 2, "kinetic_energy_and_motion": "O 88%"}, {"frequency_cm-1": 327, "symmetry": "A", "area_percent_of_strongest": "<1", "kinetic_energy_and_motion": "O 87%"}, {"frequency_cm-1": 340, "symmetry": "B3", "area_percent_of_strongest": 1, "kinetic_energy_and_motion": "O 82%, Se 18%"}, {"frequency_cm-1": 360, "symmetry": "B2", "area_percent_of_strongest": 2, "kinetic_energy_and_motion": "O 79%, Se 21%"}, {"frequency_cm-1": 392, "symmetry": "B1", "area_percent_of_strongest": "<1", "kinetic_energy_and_motion": "O 91%"}, {"frequency_cm-1": 458, "symmetry": "A", "area_percent_of_strongest": 67, "kinetic_energy_and_motion": "O 71%, Se 29%; stretches Se–O"}, {"frequency_cm-1": 461, "symmetry": "B3", "area_percent_of_strongest": 4, "kinetic_energy_and_motion": "O 69%, Se 31%; stretches Se–O"}, {"frequency_cm-1": 509, "symmetry": "B1", "area_percent_of_strongest": 4, "kinetic_energy_and_motion": "O 86%; stretches Se–O"}, {"frequency_cm-1": 515, "symmetry": "A", "area_percent_of_strongest": 15, "kinetic_energy_and_motion": "O 97%; stretches Se–O"}, {"frequency_cm-1": 531, "symmetry": "B3", "area_percent_of_strongest": 3, "kinetic_energy_and_motion": "O 97%; stretches Se–O"}, {"frequency_cm-1": 570, "symmetry": "B2", "area_percent_of_strongest": 1, "kinetic_energy_and_motion": "O 87%; stretches Se–O"}, {"frequency_cm-1": 659, "symmetry": "B1", "area_percent_of_strongest": "<1", "kinetic_energy_and_motion": "O 93%; stretches Se–O"}, {"frequency_cm-1": 703, "symmetry": "B2", "area_percent_of_strongest": "<1", "kinetic_energy_and_motion": "O 92%; stretches Se–O"}, {"frequency_cm-1": 891, "symmetry": "A", "area_percent_of_strongest": 100, "kinetic_energy_and_motion": "O 83%, Se 17%; stretches Se–O"}, {"frequency_cm-1": 912, "symmetry": "B2", "area_percent_of_strongest": "<1", "kinetic_energy_and_motion": "O 83%, Se 17%; stretches Se–O"}, {"frequency_cm-1": 914, "symmetry": "B1", "area_percent_of_strongest": "<1", "kinetic_energy_and_motion": "O 86%; stretches Se–O"}, {"frequency_cm-1": 969, "symmetry": "B3", "area_percent_of_strongest": "<1", "kinetic_energy_and_motion": "O 84%, Se 16%; stretches Se–O"}], "optical_modes_by_where_symmetry_allows_them": {"Raman": "9A", "Raman and infrared": "8B1 + 8B2 + 8B3"}, "mean_electronic_permittivity": 4.03}, "ground_state": {"method": "r²SCAN+rVV10", "program": "dft", "energy_above_hull_meV_per_atom": 20, "magnetic_order": "none"}, "notes_on_the_results": {"notes": ["Its lines under 50 cm⁻¹ aren't counted among the strongest, in the shares or in the efficiencies. They lie close to the laser's own line, and their areas go nearly as the inverse square of an unsure frequency. As calculated, and in percent of the strongest line above 50 cm⁻¹, the area is 28 at 48 cm⁻¹.", "The line at 458 cm⁻¹ is 67% as strong as the strongest, so the calculation's error could make them change places.", "In the vibration at 891 cm⁻¹, with the largest move of an atom taken as 0.1 Å, the first-order changes of length include 0.00 to +0.12 Å for Se–O (1.62 to 1.86 Å long, and changing most at 1.62).", "For the three strongest lines above 50 cm⁻¹, the sites with at least 15% of the kinetic energy are: O1 (83%) and Se (17%) in the A line at 891 cm⁻¹; O2 (70%) and Se (29%) in the A line at 458 cm⁻¹; Se (74%) and O2 (15%) in the A line at 201 cm⁻¹. An element's sites are numbered in the structure's order.", "Polar modes are given at their transverse frequencies, with only the Raman area that is scattered within about 15 cm⁻¹ of those. Their longitudinal and oblique waves scatter at other frequencies, up to 975 cm⁻¹, and are left out of the lines, the total and the shares.", "The remaining notes are on the crystal's structure and ground state.", "The crystal lies 20 meV per atom above another structure of this formula, a measured one (COD 9008418) in space group P4_2/mbc."]}, "run_times": {"this_property": ["r²SCAN+rVV10 finite-difference Γ-point phonons with their ground state (12 atoms, 72 k-points): 56 s on 16 vCPUs (AMD EPYC).", "r²SCAN DFPT permittivity and Born charges with their ground state (12 atoms, 72 k-points, further k-points of its own for the field's response): 11 s on 16 vCPUs (AMD EPYC).", "r²SCAN DFPT Raman tensors and χ⁽²⁾ with their ground state (12 atoms, 32 k-points, 168-point k-mesh for the density and further k-points of its own for the field's response): 49 s on 16 vCPUs (AMD EPYC).", "Together these used 31 vCPU-minutes."]}}